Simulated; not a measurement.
{"formula": "BaCuO2", "space_group": "P3_121", "property": "relaxed structure and formation energy", "method": {"name": "r²SCAN+U (U = 3 eV on Cu)", "program": "dft", "known_error": "On oxides, oxysalts and halides of mono- and divalent Cu in our tests, each left out of the fit of its elements' energies, it missed measured formation enthalpies by 0.02 eV per atom on average. Its competing phases and elements may have used any of our builds. Put on one zero, their energies agreed within 0.13 meV per atom in nine of ten, but about one magnetic run in fifty ended in another state."}, "notes": ["A learned potential took the relaxation's first steps, and DFT finished it. No distortion of lower symmetry was looked for, except any that an order of spins or orbitals brings, so the crystal may be unstable against one.", "The hull is built from a list of measured and predicted phases of these elements, in the same method. Most of those were relaxed by a learned potential and then loosely by DFT, which in a few left the potential's cell as it was.", "The energies of the metals with a U, and of O₂, F₂ and Cl₂, each have a shift that is fitted to measured formation enthalpies.", "The formation energy is relative to bcc Ba, Cu's fitted energy and O₂'s fitted energy.", "A non-collinear magnetic order, of which none was calculated, may be lower.", "In our tests on ten oxides and oxychlorides of divalent Cu, the gap in r²SCAN with a U missed measured ones by 0.4 eV on average, and was from 1.0 too narrow to 0.4 too wide.", "r²SCAN+U can choose the wrong magnetic order, or give one to a crystal that really has none."], "caution": "Some of these results are doubtful; see the notes after them.", "values": {"formation_energy_eV_per_atom": -1.828, "energy_above_hull_meV_per_atom": 86, "band_gap_eV": 0.65, "gap_is_direct": true, "least_direct_gap_eV": 0.65, "density_g_per_cm3": 5.86, "volume_Å3_per_atom": 16.5, "magnetic_order": "ferromagnetic", "kind_of_order_is_decided_in_this_method": false, "net_moment_μB_per_formula_unit": 1.0, "dimensions_of_bonding": 3, "is_polar": false, "nearest_neighbours_Å": {"Cu–O": 1.87, "Ba–O": 2.65}, "neighbours": {"Ba": "8 O at 2.65 to 3.08 Å", "Cu": "4 O (2 at 1.87 and 2 at 2.05 Å) [CuO₄, with angles of 99, 101, 104 and 144°]", "O": "2 Cu at 1.87 and 2.05 Å (156° apart) and 4 Ba at 2.65 to 3.08 Å"}, "shortest_distances_of_other_pairs_Å": {"Ba–Cu": 3.24, "Cu–Cu": 3.83, "Ba–Ba": 3.98}, "lowest_mixture_of_other_formulas": [{"formula": "Ba2CuO3", "space_group": "Immm", "share_of_atoms": 0.5, "formation_energy_eV_per_atom": -2.245, "structure_is_from": "the Materials Project"}, {"formula": "BaCu2O3", "space_group": "Cmmm", "share_of_atoms": 0.5, "formation_energy_eV_per_atom": -1.534, "structure_is_by_analogy": true}], "energy_above_that_mixture_meV_per_atom": 61}, "structure": {"cell": {"a": 5.759, "c": 6.892}, "sites": [["Ba", "3a", 0.3488, 0, "1/3"], ["Cu", "3b", 0.3953, 0, "5/6"], ["O", "6c", 0.1397, 0.6904, 0.9604]], "relaxed_in": "r²SCAN+U (U = 3 eV on Cu)", "before_relaxation": {"source": "a calculated one from the Alexandria database", "space_group": "P3_121", "cell": {"a": 5.789, "c": 6.985}, "sites": [["Ba", "3a", 0.3481, 0, "1/3"], ["Cu", "3b", 0.3893, 0, "5/6"], ["O", "6c", 0.1461, 0.6905, 0.9644]]}}, "notes_on_the_results": {"notes": ["Through its 8 O, Ba shares faces with 4 Ba and 2 Cu, edges with 2 Ba and 4 Cu, and corners with 8 Ba and 2 Cu. Through its 4 O, Cu shares faces with 2 Ba, edges with 4 Ba, and corners with 2 Ba and 4 Cu (Cu–O–Cu 156°).", "The crystal lies 86 meV per atom above another structure of this formula, one from the Materials Project in space group Cmcm. That structure has a formation energy of −1.914 eV per atom and 16.5 Å³ per atom, and is listed with 8 atoms in its primitive cell. On its own mesh of k-points, that structure's gap is 1.6 eV in r²SCAN+U (a full calculation may find another magnetic order, and a gap that differs by about 1 eV).", "The magnetic order is undecided, since the lowest states are too close to rank with confidence.", "The gap depends on the order: in r²SCAN+U and on the same k-points, another state, with opposed spins and no net moment, has a gap that is 0.35 eV wider.", "Occupations of the d shells' natural orbitals, out of 1 for each spin, with U = 3 eV on Cu: Cu, majority 1.00 × 2, 0.99 × 2, 0.98 and minority 1.00, 0.99 × 2, 0.98, 0.43.", "The electrons with a U may settle in several states, and this is the lowest that a search found in this cell.", "The band gap is direct, at Γ. Both edges of the gap belong to the minority spin."]}, "run_times": {"relaxation_and_ground_state": ["The learned potential PET-MAD, first guess at the structure, which DFT may not use (12 atoms): 12 s on 4 vCPUs (Intel Xeon).", "r²SCAN+U single point, 10 runs (12 atoms): from 9 s (36 k-points, spin-polarised, light settings) to 52 s (288 k-points, spin-polarised) on 4 vCPUs (AMD EPYC), summing to 3.6 min.", "r²SCAN+U single point, 12 runs (spin-polarised): from 11 s (24 atoms, 75 k-points, light settings) to 2.5 min (48 atoms, 96 k-points) on 16 vCPUs (AMD EPYC), summing to 7.0 min.", "r²SCAN+U search for the lowest filling of the orbitals, 2 runs (12 atoms, 18 k-points, spin-polarised, light settings): 13 to 16 s each on 4 vCPUs (AMD EPYC).", "r²SCAN+U relaxation, 2 runs (spin-polarised): 18 s (12 atoms, 5×5×5 k-mesh, 7 steps) and 74 s (48 atoms, 30 k-points, 5 steps) on 16 vCPUs (AMD EPYC).", "r²SCAN+U single point with band energies, 2 runs (12 atoms, 384 k-points, spin-polarised): 14 s (bands at 4 k-points) and 33 s (bands at 104 k-points) on 16 vCPUs (AMD EPYC).", "Together these used 2.8 vCPU-hours."]}}